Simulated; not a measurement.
{"formula": "C20H10Br2O5", "space_group": "Cc", "property": "relaxed structure and formation energy", "method": {"name": "r²SCAN+rVV10", "program": "dft", "known_error": "On molecular and organic crystals with hydrogen in our tests, none with a Hubbard U, it put 14 formation energies 0.1 eV per atom below their measured enthalpies, and made volumes 5% too small, on average. Its competing phases and elements may have used any of our builds. Put on one zero, their energies agreed within 0.13 meV per atom in nine of ten, but about one magnetic run in fifty ended in another state."}, "notes": ["The hull is built from a list of measured and predicted phases of these elements, in the same method. Most of those were relaxed by a learned potential and then loosely by DFT, which in a few left the potential's cell as it was.", "The formation energy leaves out zero-point energy, which matters with so much hydrogen.", "The cohesive energy is relative to free atoms, and not to free molecules.", "An organic compound can lie far above the hull and still keep, since its bonds change only over high barriers.", "The groups are judged by their atoms' distances, and leave out bonds to metals.", "A label such as C1 counts that element's sites, in the structure's order.", "The formation energy is relative to graphite, H₂ molecules, O₂ molecules and solid Br₂.", "Our list of phases has no other structure of this formula, so none was compared.", "In a crystal of molecules, the gap in r²SCAN+rVV10 was typically 35 to 45% narrower than by G₀W₀ in our tests."], "values": {"formation_energy_eV_per_atom": -0.062, "energy_above_hull_meV_per_atom": 397, "cohesive_energy_eV_per_atom": 5.33, "band_gap_eV": 3.77, "gap_is_direct": false, "least_direct_gap_eV": 3.79, "density_g_per_cm3": 1.96, "volume_Å3_per_atom": 11.24, "magnetic_order": "none", "covalent_groups_of_non_metals_per_formula_unit": {"C20H10Br2O5": 1}, "dimensions_of_bonding": 0, "is_polar": true, "nearest_neighbours_Å": {"C–H": 1.07, "C–C": 1.36, "C–O": 1.36, "C–Br": 1.87}, "neighbours": {"C1, C9, C10, C12, C13, C14, C15, C18, C19 and C20": "1 H at 1.07 to 1.08 Å, 1 C at 1.36 Å and 1 O at 1.36 Å (C–C–O 109 to 111°)", "C2, C3, C4, C7, C8, C11, C16 and C17": "3 C at 1.36 to 1.46 Å", "C5 and C6": "2 C at 1.36 to 1.44 Å (108° apart) and 1 Br at 1.87 Å", "H1, H2, H3, H4, H5, H6, H7, H8, H9 and H10": "1 C at 1.07 to 1.08 Å", "O1, O2, O3, O4 and O5": "2 C at 1.36 Å (107 to 108° apart)", "Br1 and Br2": "1 C at 1.87 Å"}, "lowest_mixture_of_other_formulas": [{"formula": "C", "share_of_atoms": 0.527}, {"formula": "(H3O)Br·2H2O", "space_group": "Cc", "share_of_atoms": 0.297, "formation_energy_eV_per_atom": -0.978, "structure_is_from": "the Materials Project"}, {"formula": "(H3O)Br", "space_group": "R3m", "share_of_atoms": 0.135, "formation_energy_eV_per_atom": -0.827, "structure_is_from": "the Materials Project"}, {"formula": "CO2", "space_group": "Pa-3", "share_of_atoms": 0.041, "formation_energy_eV_per_atom": -1.384, "structure_is_from": "the Materials Project"}], "energy_above_that_mixture_meV_per_atom": 397}, "structure": {"cell": {"a": 7.705, "b": 15.893, "c": 13.757, "beta": 99.14}, "sites": [["C", "4a", 0, 0.0065, 0], ["C", "4a", 0.0339, 0.4637, 0.0392], ["C", "4a", 0.0355, 0.4211, 0.9463], ["C", "4a", 0.037, 0.3565, 0.1832], ["C", "4a", 0.055, 0.0712, 0.4776], ["C", "4a", 0.0695, 0.2831, 0.849], ["C", "4a", 0.0938, 0.4319, 0.1382], ["C", "4a", 0.1036, 0.3379, 0.9327], ["C", "4a", 0.1357, 0.3523, 0.2744], ["C", "4a", 0.1474, 0.0468, 0.6356], ["C", "4a", 0.1523, 0.1071, 0.5654], ["C", "4a", 0.1614, 0.2109, 0.8704], ["C", "4a", 0.1825, 0.2631, 0.5381], ["C", "4a", 0.2214, 0.4662, 0.2063], ["C", "4a", 0.2184, 0.2934, 0.9993], ["C", "4a", 0.2418, 0.1876, 0.5772], ["C", "4a", 0.4103, 0.2046, 0.6361], ["C", "4a", 0.4371, 0.2888, 0.6278], ["C", "4a", 0.4621, 0.0405, 0.0159], ["C", "4a", 0.4652, 0.0231, 0.3755], ["H", "4a", 0.0468, 0.1705, 0.1531], ["H", "4a", 0.0623, 0.2824, 0.4927], ["H", "4a", 0.1407, 0.308, 0.334], ["H", "4a", 0.1757, 0.1538, 0.8307], ["H", "4a", 0.2006, 0.0435, 0.7128], ["H", "4a", 0.2852, 0.308, 0.0721], ["H", "4a", 0.3026, 0.4788, 0.7057], ["H", "4a", 0.4298, 0.0924, 0.06], ["H", "4a", 0.4232, 0.4453, 0.4583], ["H", "4a", 0.446, 0.0247, 0.2963], ["O", "4a", 0.0569, 0.0221, 0.0971], ["O", "4a", 0.2485, 0.4185, 0.2895], ["O", "4a", 0.2535, 0.2167, 0.9631], ["O", "4a", 0.2994, 0.3252, 0.5686], ["O", "4a", 0.4197, 0.0496, 0.9167], ["Br", "4a", 0.0161, 0.1216, 0.3531], ["Br", "4a", 0.4305, 0.1943, 0.2276]], "relaxed_in": "r²SCAN+rVV10", "before_relaxation": {"source": "a measured one from the Crystallography Open Database", "space_group": "Cc", "cell": {"a": 8.126, "b": 15.991, "c": 13.825, "beta": 101.24}, "sites": [["C", "4a", 0, 0.0046, 0], ["C", "4a", 0.0271, 0.4644, 0.033], ["C", "4a", 0.0335, 0.4244, 0.9399], ["C", "4a", 0.0347, 0.3577, 0.1778], ["C", "4a", 0.0593, 0.0711, 0.4759], ["C", "4a", 0.0702, 0.2855, 0.8458], ["C", "4a", 0.0874, 0.4333, 0.133], ["C", "4a", 0.1077, 0.3409, 0.9283], ["C", "4a", 0.129, 0.3543, 0.2691], ["C", "4a", 0.1458, 0.0494, 0.6371], ["C", "4a", 0.1526, 0.1079, 0.5639], ["C", "4a", 0.1691, 0.2169, 0.8692], ["C", "4a", 0.1833, 0.2611, 0.5388], ["C", "4a", 0.2086, 0.4652, 0.2019], ["C", "4a", 0.2197, 0.3007, 0.9952], ["C", "4a", 0.2438, 0.1866, 0.5748], ["C", "4a", 0.4096, 0.203, 0.629], ["C", "4a", 0.4352, 0.2869, 0.6199], ["C", "4a", 0.4491, 0.0399, 0.0085], ["C", "4a", 0.4613, 0.0233, 0.3697], ["H", "4a", 0.0348, 0.1843, 0.149], ["H", "4a", 0.074, 0.2697, 0.5008], ["H", "4a", 0.1207, 0.312, 0.3161], ["H", "4a", 0.1738, 0.1705, 0.827], ["H", "4a", 0.1968, 0.056, 0.7045], ["H", "4a", 0.2655, 0.3226, 0.0586], ["H", "4a", 0.2677, 0.485, 0.693], ["H", "4a", 0.4276, 0.0805, 0.0547], ["H", "4a", 0.4313, 0.4585, 0.4557], ["H", "4a", 0.4487, 0.0341, 0.301], ["O", "4a", 0.0562, 0.0184, 0.0988], ["O", "4a", 0.239, 0.4202, 0.2851], ["O", "4a", 0.2609, 0.2252, 0.963], ["O", "4a", 0.3004, 0.3228, 0.5644], ["O", "4a", 0.4073, 0.0481, 0.9087], ["Br", "4a", 0.0189, 0.1185, 0.3505], ["Br", "4a", 0.4283, 0.1975, 0.2258]]}}, "measured": ["Measured at 200 K: a = 8.126 Å, b = 15.991 Å, c = 13.825 Å and β = 101.24° (Fallon et al., Chemical Science, 2012; COD 1515153). The relaxed volume is 5.6% smaller. In the measured cell, the relaxed fractional coordinates put every atom but H within 0.16 Å of its measured place, and every H within 0.30 Å. A measured place of H is often rough, above all where it was found with X-rays, which hardly see H and put it too near the atom that it is bonded to."], "notes_on_the_results": {"notes": ["DFT reaches this structure both by itself and after a learned potential has taken the relaxation's first steps. No distortion of lower symmetry was looked for, except any that an order of spins or orbitals brings, so the crystal may be unstable against one.", "Its volume ends 6% smaller than in the measured structure from which it began. The calculation leaves out thermal and zero-point expansion.", "The strongest bonds, judged by their lengths, form separate C₂₀H₁₀O₅Br₂ groups, and the shortest contact between those is H–H at 2.32 Å. Between atoms other than H it is O–O at 3.06 Å.", "No moments survive from a start with parallel spins.", "The band gap is indirect, from a point near k = (0.34, 0, 0.28) to a point near k = (0.41, 0.05, −0.25). At their nearest, the two edges' k-points lie 0.24 Å⁻¹ apart. The least direct gap lies at the zone-boundary point k = (0.5, 0.5, −0.5). Here k is in the reciprocal axes of the conventional cell."]}, "run_times": {"relaxation_and_ground_state": ["The learned potential PET-MAD, first guess at the structure, which DFT may not use (74 atoms): 52 s on 4 vCPUs (AMD EPYC).", "r²SCAN+rVV10 single point, 2 runs (74 atoms, 12 k-points, spin-polarised): 11 to 29 s each on 16 vCPUs.", "r²SCAN+rVV10 relaxation, 5 runs (74 atoms): from 27 s (12 k-points, 6 steps) to 75 s (12 k-points, 12 steps) on 16 vCPUs (Intel Xeon), summing to 3.8 min.", "r²SCAN+rVV10 single point with band energies, 3 runs (74 atoms, 12 k-points): from 36 s (bands at 17 k-points) to 1.9 min (bands at 69 k-points) on 16 vCPUs (Intel Xeon), summing to 3.9 min.", "Together these used 2.3 vCPU-hours."]}}